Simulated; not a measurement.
{"formula": "La3Rh7Zn2", "space_group": "R-3m", "property": "Bader charges", "method": {"name": "r²SCAN, with Bader's analysis of the density", "program": "our DFT code", "known_error": "In our tests on over 100 crystals, our DFT code's and VASP's mean charges of an element differed by 0.01 e in the median, and by about 0.3 e at most, in perchlorates, where our DFT code's match a calculation with all the electrons."}, "notes": ["Sites are numbered by element in the order of the structure's list, and are given only where an element's atoms differ by 0.05 e or more.", "A Bader charge is not an oxidation state: in a salt it's usually smaller, and in an alloy it also counts how the atoms share the space.", "Our own script averages the atoms' charges, and gives any maximum of the density on a bond between two like atoms of a non-metal or metalloid to those atoms.", "Electrons between the atoms, as in an electride, count as an atom's unless the density has a maximum there."], "values": {"mean_charges_e": {"La": 1.45, "Rh": -0.67, "Zn": 0.19}, "charges_of_unlike_sites_e": {"La1": 1.55, "La2": 1.39, "Rh1": -0.59, "Rh2": -0.69}, "mean_basin_volumes_Å3": {"La": 20.0, "Rh": 18.5, "Zn": 12.8}}, "structure": {"cell": {"a": 5.452, "c": 25.063}, "sites": [["La", "3a", 0, 0, 0], ["La", "6c", 0, 0, 0.1392], ["Rh", "3b", 0, 0, 0.5], ["Rh", "18h", 0.1656, 0.8344, 0.2521], ["Zn", "6c", 0, 0, 0.3343]], "relaxed_in": "r²SCAN", "starting_structure": "a calculated one from the Alexandria database"}, "ground_state": {"method": "r²SCAN", "program": "our DFT code", "energy_above_hull_meV_per_atom": 0, "magnetic_order": "none"}, "run_times": {"this_property": ["Our DFT code, r²SCAN single point with Bader charges (12 atoms, 500 k-points): 42 s on 4 vCPUs (AMD EPYC)."]}}